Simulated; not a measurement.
{"material": "GaN with Sc on 50% of the cation sites, with the dopants in quasi-random arrangement 3, stress-free", "wanted": "its permittivity, stiffness and piezoelectric constants", "series": ["GaN with 24 Sc on cation sites, in a cell of 48 formula units, stress-free: the dopants' arrangement changes", "GaN with n Sc on cation sites, in a cell of 48 formula units, with the dopants in quasi-random arrangement 3, stress-free: the number n changes"], "method": "Plane-wave PAW DFT in our DFT code, at 0 K, in a neutral periodic cell of 48 formula units, Ga24Sc24N48, with a smooth cutoff centred at 570 eV (510 in HSE06). Structures were searched with the learned potential PET-MAD, and relaxed on the forces of r²SCAN+rVV10. The cations are in one fixed quasi-random arrangement. The cell's a and c are relaxed, and it keeps its hexagonal shape. Values in r²SCAN, PBEsol, LDA and HSE06 are each relaxed again in that functional, on its own lattice. Gaps are between the last filled and the first empty level on four k-points that include Γ, after a search for lower electronic states. Optical permittivities and Born charges are by perturbation theory, on k-points that our DFT code refines. The ions' harmonic response, the stiffness and the Berry phases are by finite differences on a shifted 2×2×2 k-mesh, and in HSE06 on those four points.", "definitions": "Permittivities are relative and at fixed strain, stiffnesses are at fixed field, and piezoelectric constants are the proper ones. All are those of one domain, with no part from moving walls, hopping defects or a change of phase. Axis 3 is c, from a cation to the anion that it bonds along c, and the tensors are averaged about it. d33f = e33/C33 and e31f = e31 − e33·C13/C33 are a clamped film's, kt² = e33²/(e33² + ε₀·ε33·C33), and the sound speed is the longitudinal one at open circuit. The effective polar frequency is that at which one vibration with all the Born charges' strength would give the ions' part of the permittivity. The shifts are means along axis 3, for a field or a strain along it, and linearity is tested only there. Coordinations are Hoppe's effective ones.", "known_errors": ["Mean errors of r²SCAN+rVV10 against measurements at room temperature, with marks that were set beforehand: undoped wurtzites' stiffness, 5% on 15 values (mark 10%); undoped wurtzites' piezoelectric constants, 17% on 6 values (mark 20%); undoped wurtzites' static permittivity, 8% on 5 values (mark 15%); d33 in wurtzite alloys other than AlScN, 57% on 4 values (mark 30%), which misses; their gain in d33, 37% on 6 changes with doping (mark 50%); wurtzites' optical permittivity, 12% on 11 values (mark 10%) and 37% on 5 changes with doping (mark 50%), which misses.", "For GaN alone, the sizes were off by these amounts: static permittivity +0 to +1% (2 values); stiffness −2 to +5% (5 values); optical permittivity +1% (1 value).", "Most alloys' measured values are films' or resonators', and laboratories differ by up to about half, so that error may not all be the method's. Strained films, GaN's piezoelectric constants and hosts other than AlN, GaN and ZnO weren't checked against measurements.", "Against denser k-meshes, in three alloys, the semilocal permittivities, stiffnesses and e33 moved by 0.2% at most, and the shears' e by under 2%.", "In 8 polar cells VASP, along our DFT code's patterns of shifts, differed on average by 12.6% in the ions' part of ε33, 1.2% in e33 and 0.3% in C33.", "In 12 nitride alloys, the standard deviation between two or three quasi-random arrangements was 0 to 8% in e33, 1 to 12% in d33f and 0 to 5% in ε33."], "doubts": ["Some of these results are doubtful; see the notes after them."], "phases": {"wurtzite": {"static_permittivity_33": {"r²SCAN+rVV10": 15.99, "r²SCAN": 15.62, "PBEsol": 17.12, "LDA": 17.49, "HSE06": 14.92}, "static_permittivity_11": {"r²SCAN+rVV10": 11.12, "r²SCAN": 11.17, "PBEsol": 11.78, "LDA": 11.56, "HSE06": 10.69}, "optical_permittivity_33": {"r²SCAN+rVV10": 6.14, "r²SCAN": 6.1, "PBEsol": 6.74, "LDA": 6.7, "HSE06": 5.66}, "optical_permittivity_11": {"r²SCAN+rVV10": 5.91, "r²SCAN": 5.88, "PBEsol": 6.42, "LDA": 6.41, "HSE06": 5.46}, "e33_C_per_m2": {"r²SCAN+rVV10": 2.92, "r²SCAN": 2.66, "PBEsol": 3.0, "LDA": 3.37, "HSE06": 2.62}, "e31_C_per_m2": {"r²SCAN+rVV10": -0.65, "r²SCAN": -0.59, "PBEsol": -0.63, "LDA": -0.71, "HSE06": -0.59}, "e15_C_per_m2": {"r²SCAN+rVV10": -0.18, "r²SCAN": -0.17, "PBEsol": -0.18, "LDA": -0.18, "HSE06": -0.17}, "d33_pm_per_V": {"r²SCAN+rVV10": 55.1, "r²SCAN": 42.9, "PBEsol": 66.6, "LDA": 85.3, "HSE06": 40.1}, "d31_pm_per_V": {"r²SCAN+rVV10": -18.8, "r²SCAN": -14.9, "PBEsol": -22.6, "LDA": -28.4, "HSE06": -13.8}, "d15_pm_per_V": {"r²SCAN+rVV10": -2.1, "r²SCAN": -2.0, "PBEsol": -2.2, "LDA": -2.1, "HSE06": -2.0}, "d33f_pm_per_V": {"r²SCAN+rVV10": 20.42, "r²SCAN": 17.65, "PBEsol": 22.93, "LDA": 25.89, "HSE06": 16.94}, "e31f_C_per_m2": {"r²SCAN+rVV10": -3.33, "r²SCAN": -2.85, "PBEsol": -3.54, "LDA": -4.23, "HSE06": -2.78}, "thickness_coupling_kt2_percent": {"r²SCAN+rVV10": 29.6, "r²SCAN": 25.3, "PBEsol": 31.2, "LDA": 36.0, "HSE06": 25.1}, "C33_GPa": {"r²SCAN+rVV10": 143, "r²SCAN": 151, "PBEsol": 131, "LDA": 130, "HSE06": 155}, "C11_GPa": {"r²SCAN+rVV10": 266, "r²SCAN": 263, "PBEsol": 255, "LDA": 271, "HSE06": 270}, "C12_GPa": {"r²SCAN+rVV10": 153, "r²SCAN": 146, "PBEsol": 148, "LDA": 163, "HSE06": 146}, "C13_GPa": {"r²SCAN+rVV10": 131, "r²SCAN": 128, "PBEsol": 127, "LDA": 136, "HSE06": 129}, "C44_GPa": {"r²SCAN+rVV10": 85, "r²SCAN": 83, "PBEsol": 80, "LDA": 86, "HSE06": 86}, "sound_speed_along_c_km_per_s": {"r²SCAN+rVV10": 6.58, "r²SCAN": 6.58, "PBEsol": 6.35, "LDA": 6.47, "HSE06": 6.65}, "gap_eV": {"r²SCAN+rVV10": 2.96, "r²SCAN": 3.02, "PBEsol": 2.52, "LDA": 2.55, "HSE06": 3.79}, "lattice_constants_A": {"r²SCAN+rVV10": [3.387, 5.079], "r²SCAN": [3.386, 5.122], "PBEsol": [3.387, 5.062], "LDA": [3.367, 4.969], "HSE06": [3.382, 5.127]}, "what_explains_them_in_r²SCAN+rVV10": {"c_over_a": 1.5, "mean_u": 0.4015, "least_and_most_buckling_of_a_column_A": [0.4, 0.6], "volume_per_cation_site_A3": 25.23, "density_g_per_cm3": 4.696, "by_element": {"Ga": {"coordination": 4.0, "bond_A": 1.966, "bader_charge_e": 1.63, "born_charge_11_33_e": [2.77, 2.84], "shift_against_N_pm_per_MV_per_cm": 0.32, "shift_against_N_pm_per_percent_of_strain": 1.02}, "Sc": {"coordination": 4.0, "bond_A": 2.088, "bader_charge_e": 1.89, "born_charge_11_33_e": [3.07, 3.36], "shift_against_N_pm_per_MV_per_cm": 0.54, "shift_against_N_pm_per_percent_of_strain": 2.6}, "N": {"coordination": 3.9, "bond_A": 2.017, "bader_charge_e": -1.76, "born_charge_11_33_e": [-2.92, -3.1]}}, "largest_shear_stress_that_the_held_shape_leaves_GPa": 0.2, "effective_polar_frequency_11_33_per_cm": [537, 415], "ions'_part_of_the_permittivity_33": {"linear": 9.86, "between fields of ±1 MV/cm": 9.86}, "with_the_ions_clamped": {"e33_C_per_m2": -0.75, "C33_GPa": 314}, "ions'_part_of_e33_C_per_m2": {"linear": 3.67, "between strains of ±0.5%": 3.67}}}}, "changes": {"from": "GaN with Sc on 50% of the cation sites, stress-free", "the wurtzite phase's static permittivity along c": {"r²SCAN+rVV10": 0.39, "r²SCAN": 0.29, "PBEsol": 0.65, "LDA": 0.89, "HSE06": 0.23, "methods_agree_on_the_sign": "yes"}, "the wurtzite phase's e33, in C/m²": {"r²SCAN+rVV10": 0.17, "r²SCAN": 0.13, "PBEsol": 0.25, "LDA": 0.3, "HSE06": 0.12, "methods_agree_on_the_sign": "yes"}, "the wurtzite phase's d33 with its plane clamped, in pm/V": {"r²SCAN+rVV10": 2.02, "r²SCAN": 1.55, "PBEsol": 3.29, "LDA": 3.63, "HSE06": 1.37, "methods_agree_on_the_sign": "yes"}, "the wurtzite phase's thickness coupling kt², in %": {"r²SCAN+rVV10": 2.8, "r²SCAN": 2.2, "PBEsol": 4.2, "LDA": 4.2, "HSE06": 2.1, "methods_agree_on_the_sign": "yes"}, "the wurtzite phase's C33, in GPa": {"r²SCAN+rVV10": -7, "r²SCAN": -6, "PBEsol": -9, "LDA": -8, "HSE06": -6, "methods_agree_on_the_sign": "yes"}}, "r²SCAN+rVV10_structure_of_the_wurtzite_phase": {"cell_A": [[10.161, 0.0, 0.0], [0.0, 11.733, 0.0], [0.0, 0.0, 10.158]], "fractional_positions": {"Ga": "0.9989 0.0037 0.0020; 0.1679 0.2451 0.0041; 0.1729 0.4077 0.2586; 0.0042 0.0037 0.5042; 0.1755 0.2485 0.5042; 0.1747 0.9230 0.7609; 0.3311 0.0075 0.0101; 0.3374 0.1713 0.2532; 0.4980 0.2528 0.5115; 0.3334 0.1609 0.7546; 0.4972 0.4194 0.7586; 0.3274 0.4912 0.0049; 0.5050 0.9208 0.2532; 0.3397 0.4981 0.5023; 0.3385 0.6642 0.7596; 0.4932 0.9245 0.7546; 0.8378 0.2421 0.0025; 0.6643 0.0088 0.5097; 0.8261 0.2476 0.5071; 0.6632 0.1709 0.7551; 0.8307 0.4094 0.7603; 0.8393 0.7595 0.0116; 0.8309 0.9251 0.2586; 0.6665 0.6721 0.7631", "Sc": "0.0010 0.1675 0.2550; 0.0031 0.1665 0.7407; 0.1772 0.4123 0.7411; 0.0071 0.4895 0.9992; 0.1630 0.7511 0.9823; 0.0033 0.6639 0.2452; 0.1640 0.9197 0.2366; 0.9987 0.4898 0.4932; 0.1691 0.7528 0.5086; 0.9891 0.6623 0.7473; 0.4955 0.2466 0.9872; 0.4961 0.4122 0.2448; 0.3350 0.0053 0.4891; 0.4937 0.7580 0.9883; 0.3307 0.6637 0.2412; 0.5009 0.7503 0.5042; 0.6705 0.9970 0.9912; 0.6617 0.1611 0.2500; 0.8286 0.4105 0.2411; 0.6673 0.5021 0.9822; 0.6622 0.6720 0.2343; 0.6652 0.4972 0.5101; 0.8286 0.7543 0.4840; 0.8345 0.9162 0.7383", "N": "0.9875 0.0005 0.1945; 0.1765 0.2487 0.1978; 0.0010 0.1705 0.4652; 0.1795 0.4099 0.4555; 0.0142 0.9935 0.6959; 0.1813 0.2419 0.6937; 0.0023 0.1661 0.9504; 0.1764 0.4036 0.9436; 0.0103 0.4877 0.2093; 0.1655 0.7506 0.1891; 0.0025 0.6644 0.4569; 0.1591 0.9216 0.4417; 0.9923 0.4881 0.7043; 0.1737 0.7532 0.7222; 0.9864 0.6632 0.9563; 0.1677 0.9301 0.9572; 0.3438 0.0085 0.2058; 0.4940 0.2439 0.1895; 0.3382 0.1777 0.4459; 0.4966 0.4112 0.4532; 0.3336 0.0003 0.6958; 0.4967 0.2521 0.7091; 0.3205 0.1610 0.9447; 0.4893 0.4197 0.9504; 0.3224 0.4913 0.1955; 0.4925 0.7636 0.1947; 0.3325 0.6594 0.4485; 0.5125 0.9220 0.4473; 0.3477 0.5078 0.6947; 0.5002 0.7537 0.7179; 0.3311 0.6518 0.9533; 0.4856 0.9305 0.9448; 0.6680 0.9911 0.1954; 0.8311 0.2420 0.1937; 0.6607 0.1695 0.4577; 0.8265 0.4040 0.4465; 0.6556 0.0077 0.7052; 0.8206 0.2520 0.6988; 0.6767 0.1685 0.9475; 0.8364 0.4022 0.9546; 0.6627 0.5012 0.1879; 0.8371 0.7633 0.2107; 0.6617 0.6626 0.4402; 0.8325 0.9355 0.4566; 0.6664 0.5021 0.7249; 0.8190 0.7453 0.6894; 0.6769 0.6822 0.9598; 0.8483 0.9136 0.9421"}}, "notes_on_the_results": {"doubts": ["The wurtzite phase's softest strain has a modulus of 49 GPa in r²SCAN+rVV10, 56 GPa in r²SCAN, 41 GPa in PBEsol, 36 GPa in LDA and 60 GPa in HSE06, so the constants d that involve it are uncertain."]}, "run_times": ["one phase's search with PET-MAD, and its r²SCAN+rVV10 relaxations in our DFT code, 2 runs (96 atoms): 151 to 183 s each on 8 vCPUs (AMD EPYC).", "r²SCAN+rVV10 relaxations and responses to fields and strains, for 1 phase, in our DFT code (96 atoms): 117 s on one H200.", "the phases relaxed again in r²SCAN, in our DFT code, with steps from PET-MAD (96 atoms): 84 s on 8 vCPUs (AMD EPYC).", "r²SCAN relaxations and responses to fields and strains, for 1 phase, in our DFT code (96 atoms): 99 s on one H200.", "the phases relaxed again in PBEsol, in our DFT code, with steps from PET-MAD (96 atoms): 45 s on 8 vCPUs (AMD EPYC).", "PBEsol relaxations and responses to fields and strains, for 1 phase, in our DFT code (96 atoms): 69 s on one H200.", "the phases relaxed again in LDA, in our DFT code, with steps from PET-MAD (96 atoms): 48 s on 8 vCPUs (AMD EPYC).", "LDA relaxations and responses to fields and strains, for 1 phase, in our DFT code (96 atoms): 63 s on one H200.", "HSE06 relaxations and responses to fields and strains, for 1 phase, in our DFT code (96 atoms): 209 s on one H200."]}